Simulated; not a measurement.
{"formula": "SrMg2In", "space_group": "P4/nmm", "property": "electric field gradients and quadrupole couplings", "method": {"name": "r²SCAN", "program": "dft", "known_error": "In our tests on 74 crystals, 83 quadrupole couplings of various elements lay typically 10% from the measured ones, and within 25% four times in five, though small ones can be far off."}, "notes": ["The gradients are for atoms at rest. Vzz is the tensor's principal value of largest size. A coupling is the size of eQVzz/h, for the isotope's tabulated quadrupole moment Q (Stone, IAEA, INDC(NDS)-0833, 2021). A site's number counts its element's sites in the structure's order.", "Spin–orbit coupling is left out, which can move the gradients at and beside In. In our tests it moved some heavy elements' by next to nothing, and Bi's in Bi₂Se₃ by over half."], "caution": "Some of these results are doubtful; see the notes after them.", "values": {"sites": {"Sr": {"Vzz_1e21_V_per_m2": 2.71, "asymmetry": 0.0, "isotope": "87Sr", "quadrupole_coupling_size_MHz": 20.0, "highest_NQR_line_MHz": 3.34}, "Mg1": {"Vzz_1e21_V_per_m2": -0.61, "asymmetry": 0.0, "isotope": "25Mg", "quadrupole_coupling_size_MHz": 2.92, "highest_NQR_line_MHz": 0.877}, "Mg2": {"Vzz_1e21_V_per_m2": -1.17, "asymmetry": 0.0, "isotope": "25Mg", "quadrupole_coupling_size_MHz": 5.61, "highest_NQR_line_MHz": 1.68}, "In": {"Vzz_1e21_V_per_m2": -3.24, "asymmetry": 0.0, "Vzz_axis": "along c (towards a neighbouring Mg)", "isotope": "115In", "quadrupole_coupling_size_MHz": 60.5, "highest_NQR_line_MHz": 10.1}}}, "structure": {"origin_choice": 2, "cell": {"a": 4.571, "c": 11.497}, "sites": [["Sr", "2c", 0.25, 0.25, 0.2595], ["Mg", "2a", 0.75, 0.25, 0], ["Mg", "2c", 0.25, 0.25, 0.5683], ["In", "2c", 0.25, 0.25, 0.8351]], "relaxed_in": "r²SCAN", "starting_structure": "a calculated one from the Alexandria database"}, "ground_state": {"method": "r²SCAN", "program": "dft", "energy_above_hull_meV_per_atom": 79, "magnetic_order": "none"}, "notes_on_the_results": {"notes": ["By Löwdin's projections, In's p orbital along the axis of Vzz holds 1.20 electrons, and the two across it 1.04 each on average. These counts move charge from anions to cations, so they compare only between sites with like neighbours, and to about 0.03 electron. In our tests an imbalance of under 0.2 electron followed the gradient poorly.", "At Sr, Mg1 and Mg2, a coarser mesh of k-points may change the gradient by up to a quarter, or by 0.04 × 10²¹ V/m² where it is small."]}, "run_times": {"this_property": ["r²SCAN single point with electric field gradients (8 atoms, 1,620 k-points): 11 s on 16 vCPUs (Intel Xeon).", "r²SCAN single point with electric field gradients (8 atoms, 768 k-points): 31 s on 4 vCPUs (Intel Xeon).", "r²SCAN single point (8 atoms, 384 k-points): 20 s on 4 vCPUs (Intel Xeon).", "Together these used 6.3 vCPU-minutes."]}}